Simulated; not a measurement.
{"formula": "(NH4)3Al2(PO4)3", "space_group": "C2/c", "property": "relaxed structure and formation energy", "method": {"name": "r²SCAN", "program": "dft", "known_error": "On oxides and halides in our tests, it missed measured formation enthalpies by 0.07 eV per atom and volumes by 1% on average. Its competing phases and elements may have used any of our builds. Put on one zero, their energies agreed within 0.13 meV per atom in nine of ten, but about one magnetic run in fifty ended in another state."}, "notes": ["The hull is built from a list of measured and predicted phases of these elements, in the same method. Most of those were relaxed by a learned potential and then loosely by DFT, which in a few left the potential's cell as it was.", "The formation energy leaves out zero-point energy, which matters with so much hydrogen, and in our tests those of compounds rich in N–H bonds lay 0.06 to 0.19 eV per atom below their measured enthalpies.", "A label such as N1 counts that element's sites, in the structure's order.", "Our list of phases has no other structure of this formula, so none was compared.", "The gap in r²SCAN is typically 20 to 30% too narrow, by our tests."], "values": {"formation_energy_eV_per_atom": -1.673, "energy_above_hull_meV_per_atom": 0, "cohesive_energy_eV_per_atom": 4.6, "band_gap_eV": 5.65, "gap_is_direct": true, "least_direct_gap_eV": 5.65, "density_g_per_cm3": 2.33, "volume_Å3_per_atom": 8.76, "magnetic_order": "none", "dimensions_of_bonding": 3, "is_polar": false, "nearest_neighbours_Å": {"N–H": 1.02, "P–O": 1.52, "Al–O": 1.78}, "neighbours": {"N1 and N2": "4 H at 1.02 to 1.05 Å", "H1 and H2": "1 N at 1.04 to 1.05 Å, facing 1 O at 1.70 to 1.73 Å (N–H···O 163 to 166°)", "H3": "1 N at 1.02 Å, facing 1 O at 2.58 Å (N–H···O 132°)", "H4, H5 and H6": "1 N at 1.03 Å, facing 1 O at 1.93 to 1.98 Å (N–H···O 153 to 168°)", "Al": "5 O at 1.78 to 1.91 Å [AlO₅ trigonal bipyramid]", "P1 and P2": "4 O at 1.52 to 1.55 Å", "O1, O2, O4, O5 and O6": "1 P at 1.54 to 1.55 Å and 1 Al at 1.78 to 1.91 Å (P–O–Al 133 to 143°)", "O3": "1 P at 1.52 Å"}, "lowest_mixture_of_other_formulas": [{"formula": "(NH4)7(HPO4)2(PO4)", "space_group": "P2_1", "share_of_atoms": 0.574, "formation_energy_eV_per_atom": -1.02, "structure_is_from": "the Materials Project"}, {"formula": "AlPO4", "space_group": "P3_221", "share_of_atoms": 0.331, "formation_energy_eV_per_atom": -2.86, "structure_is_from": "the Materials Project"}, {"formula": "NH4PO2N2H4", "space_group": "P2_1/c", "share_of_atoms": 0.077, "formation_energy_eV_per_atom": -0.801, "structure_is_from": "the Materials Project"}, {"formula": "Al2O3", "space_group": "R-3c", "share_of_atoms": 0.018, "formation_energy_eV_per_atom": -3.308, "structure_is_from": "the Materials Project"}], "energy_above_that_mixture_meV_per_atom": -19}, "measured": ["The calculation began from the structure of COD 7204750 (Medina et al., Journal of Materials Chemistry, 2004, doi:10.1039/b311618b).", "Measured: volume 8.77 Å³/atom (293 K, diffraction)."], "structure": {"cell": {"a": 13.254, "b": 10.135, "c": 8.917, "beta": 110.62}, "sites": [["N", "4e", 0, 0.1087, 0.25], ["N", "8f", 0.1112, 0.2023, 0.9584], ["H", "8f", 0.0321, 0.1704, 0.9328], ["H", "8f", 0.0414, 0.0453, 0.1985], ["H", "8f", 0.0533, 0.1666, 0.3343], ["H", "8f", 0.1116, 0.2566, 0.8609], ["H", "8f", 0.1372, 0.2626, 0.0571], ["H", "8f", 0.1606, 0.1206, 0.9746], ["Al", "8f", 0.1668, 0.4234, 0.5799], ["P", "4e", 0, 0.5069, 0.25], ["P", "8f", 0.2079, 0.1214, 0.658], ["O", "8f", 0.0562, 0.4156, 0.3934], ["O", "8f", 0.0784, 0.402, 0.7069], ["O", "8f", 0.0921, 0.0921, 0.6417], ["O", "8f", 0.2122, 0.4208, 0.1758], ["O", "8f", 0.2298, 0.2701, 0.6531], ["O", "8f", 0.2326, 0.0478, 0.5243]], "relaxed_in": "r²SCAN", "before_relaxation": {"source": "a measured one from the Crystallography Open Database", "space_group": "C2/c", "cell": {"a": 13.261, "b": 10.255, "c": 8.863, "beta": 111.41}, "sites": [["N", "4e", 0, 0.1179, 0.25], ["N", "8f", 0.1128, 0.2021, 0.9587], ["H", "8f", 0.028, 0.168, 0.943], ["H", "8f", 0.046, 0.064, 0.223], ["H", "8f", 0.059, 0.123, 0.362], ["H", "8f", 0.127, 0.258, 0.904], ["H", "8f", 0.131, 0.252, 0.042], ["H", "8f", 0.142, 0.144, 0.984], ["Al", "8f", 0.1677, 0.4215, 0.5826], ["P", "4e", 0, 0.5052, 0.25], ["P", "8f", 0.2058, 0.1227, 0.6563], ["O", "8f", 0.0578, 0.4143, 0.3956], ["O", "8f", 0.0794, 0.4051, 0.7092], ["O", "8f", 0.0897, 0.0946, 0.6354], ["O", "8f", 0.2161, 0.4252, 0.1779], ["O", "8f", 0.2295, 0.2699, 0.6614], ["O", "8f", 0.2302, 0.0563, 0.5198]]}}, "notes_on_the_results": {"notes": ["DFT reaches this structure both by itself and after a learned potential has taken the relaxation's first steps. No distortion of lower symmetry was looked for, except any that an order of spins or orbitals brings, so the crystal may be unstable against one.", "Through its 5 O, Al shares corners with 5 P. Through its 4 O, P1 shares corners with 4 Al. Through its 4 O, P2 shares corners with 3 Al. That count leaves out N.", "The formation energy is relative to N₂ molecules, H₂ molecules, fcc Al, black P (measured enthalpies usually start from red P or else from white P, which lies higher) and O₂ molecules.", "The relaxed crystal is itself among the listed phases, one from the Materials Project, and the Materials Project or the COD lists a sample in its space group.", "No moments survive from a start with parallel spins.", "The band gap is direct, at Γ."]}, "run_times": {"relaxation_and_ground_state": ["The learned potential PET-MAD, first guess at the structure, which DFT may not use (64 atoms): 26 s on 4 vCPUs (AMD EPYC).", "r²SCAN single point, 2 runs (64 atoms, 18 k-points, spin-polarised): 14 s each on 16 vCPUs (AMD EPYC).", "r²SCAN relaxation, 4 runs (64 atoms): from 15 s (12 k-points, 8 steps) to 25 s (18 k-points, 8 steps) on 16 vCPUs (AMD EPYC), summing to 76 s.", "r²SCAN single point with band energies, 2 runs (64 atoms, 18 k-points): 10 s (bands at 5 k-points) and 21 s (bands at 59 k-points) on 16 vCPUs (AMD EPYC).", "Together these used 38 vCPU-minutes."]}}